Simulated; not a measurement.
{"formula": "BaSb2Se4", "space_group": "Cmcm", "property": "refractive index and optical absorption", "method": {"name": "r²SCAN with spin–orbit coupling, by independent particles, with the shift that would give HSE06's gap without the coupling, and without excitons, local fields or phonons", "program": "dft"}, "notes": ["Optical spectrum by independent particles, in the DFT code with r²SCAN and spin–orbit coupling, on the structure that r²SCAN+rVV10 relaxed, without excitons, local fields or phonons. Each transition is smeared by 0.1 eV, which limits how well an onset is placed.", "The remaining notes are on the crystal's structure and ground state.", "The ground state's two gaps alone don't show whether spin–orbit coupling has inverted the bands.", "With spin–orbit coupling a gap in r²SCAN+rVV10 is usually too narrow, unless the bands are inverted, so it needn't be nearer the real one than the gap without."], "caution": "Some of these results are doubtful; see the notes after them.", "values": {"refractive_index_at_589_nm": null, "onset_of_direct_absorption_at_1_per_μm_eV": null}, "structure": {"cell": {"a": 4.198, "b": 13.592, "c": 14.225}, "sites": [["Ba", "4c", 0, 0.1084, 0.25], ["Sb", "8f", 0, 0.3657, 0.0673], ["Se", "4a", 0, 0, 0], ["Se", "4c", 0, 0.4334, 0.25], ["Se", "8f", 0, 0.2676, 0.6121]], "relaxed_in": "r²SCAN+rVV10", "starting_structure": "a calculated one from the Alexandria database"}, "ground_state": {"method": "r²SCAN+rVV10", "program": "dft", "energy_above_hull_meV_per_atom": 77, "magnetic_order": "none"}, "notes_on_the_results": {"notes": ["Since the unshifted direct gap with the coupling is so narrow, none of the figures in these notes is given as a value.", "Every transition is moved up by 0.17 eV, which without the coupling would make the least direct gap 0.41 eV, as in HSE06. The coupling narrows r²SCAN's least direct gap by 0.12 eV, to 0.13 eV, which the shift makes 0.29 eV. It narrows r²SCAN's band gap by 0.12 eV, and the same change turns the 0.41 eV in HSE06 into 0.29 eV.", "Averaged over polarisations, absorption reaches 1 per μm (10⁴ cm⁻¹) at 0.57 eV, which is 0.28 eV above the band gap of 0.29 eV, and 10 per μm at 1.30 eV. At 589 nm (2.10 eV) it is 36 per μm.", "Some polarisation reaches 1 per μm at 0.29 eV, and at 0.60 eV all of them do, a spread of 0.31 eV. By axis, it is first reached at 0.57 eV along a, 0.29 eV along b and 0.60 eV along c. In between, the strongest absorption falls back to 1.1 per μm, at 0.52 eV.", "Up to 7 eV, the mean ε₂, smoothed by 0.1 eV, has a peak of 23 at 3.0 eV.", "With the ions held, the mean permittivity is 18.95 in the static limit, for a long-wave index of 4.35 and a birefringence of 0.673. At 589 nm the mean refractive index is 4.60 (4.45 along a, 4.42 along b and 4.97 along c), with a birefringence of 0.555. That photon's energy lies above the direct gap, so the index there is the real part of a complex one, and can change fast with the wavelength. The mean index doesn't rise from 656 nm to 486, where it is 4.44 and 4.30, so it has no Abbe number.", "Sunlight (AM1.5G) offers 69.0 mA/cm² above the band gap of 0.29 eV, of which a film 500 nm thick on a mirror, with no reflection at its front, absorbs 65.3. With only the radiative loss of a perfect absorber with that gap, the film's efficiency would be 4.4%.", "Without the coupling, by the same functional and shift, absorption would reach 1 per μm at 0.69 eV, which is 0.28 eV above its band gap of 0.41 eV; the spread between polarisations would be 0.26 eV; at 589 nm the absorption would be 32 per μm and the index 4.62; the film's efficiency would be 9.4%.", "The shift exceeds the unshifted direct gap with the coupling, so the strength of the absorption near the edge is uncertain. With the coupling the unshifted direct gap is under 0.15 eV. In this sum one k-point at so narrow a gap stands for its whole cell of the mesh, or is missed, so the absorption near the edge and the permittivity can be out several times over.", "The remaining notes are on the crystal's structure and ground state.", "The crystal lies 77 meV per atom above another structure of this formula, a measured one (COD 7222959) in space group P2_1/c.", "In r²SCAN+rVV10, a gap as narrow as this crystal's is often half the real one, or less."], "on_the_method": {"known_error": "Our tests don't cover a spectrum that fails its checks."}}, "run_times": {"this_property": ["r²SCAN single point, 2 runs (14 atoms): 12 s (24 k-points) and 21 s (96 k-points) on 4 vCPUs (AMD EPYC).", "r²SCAN single point with band energies (14 atoms, 80 k-points, bands at 84 k-points): 17 s on 16 vCPUs (AMD EPYC).", "r²SCAN single point with band energies, 2 runs (14 atoms, 80 k-points): 22 s (bands at 4 k-points) and 26 s (bands at 11 k-points) on 4 vCPUs (AMD EPYC).", "HSE06 single point with band energies, 2 runs (14 atoms, 40 k-points, bands at 4 k-points): 27 to 45 s each on 32 vCPUs (AMD EPYC).", "r²SCAN+SOC single point with band energies (14 atoms, 48 k-points, with a search for the band edges over many further k-points): 21 s on 16 vCPUs (AMD EPYC).", "r²SCAN+SOC ground state and band symmetries (14 atoms, 72 k-points): 2.5 min on 16 vCPUs (AMD EPYC).", "r²SCAN+SOC single point with independent-particle optics (14 atoms, 180 k-points, 1,440-point k-mesh for the optics, 372 bands): 18 min on 16 vCPUs (AMD EPYC).", "r²SCAN single point with independent-particle optics (14 atoms, 180 k-points, 1,440-point k-mesh for the optics, 186 bands): 1.7 min on 16 vCPUs (AMD EPYC).", "r²SCAN single point with independent-particle optics (14 atoms, 80 k-points, 40-point k-mesh for the optics, 186 bands, k·p interpolation between the k-points): 2.1 min on 4 vCPUs (AMD EPYC).", "Together these used 6.9 vCPU-hours."]}}